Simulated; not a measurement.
{"material": "monolayer α-In₂Se₃ (tetrahedral In down) on Td-WTe₂", "family": "contacts to monolayer semiconductors", "design": {"channel": "tetra-down-In2Se3", "contact": "Td-WTe2", "face": null}, "system": "monolayer α-In₂Se₃ (tetrahedral In down) on Td-WTe₂", "channel": "α-In₂Se₃ (tetrahedral In down)", "contact": "Td-WTe₂", "contact_structure": "Td, of 1T′ sheets", "contact_face": "(001)", "method": "One unstrained sheet on a slab of the contact, relaxed in r²SCAN+rVV10 by our DFT code, with 0.1 eV of Gaussian smearing, from a structure that the learned potential PET-MAD had chosen and relaxed. The free sheet's HSE06 band edges, with spin–orbit shifts from r²SCAN in VASP, are placed by the electrostatic potential at the sheet's innermost atoms. The values are the cells' weighted mean.", "check_against_measurements": {"summary": "Against published spectra of 18 monolayers on clean conductors (such as those of Bruix et al.), hole barriers were 0.20 eV off (root mean square, and 0.64 at worst), and the change from one channel to another 0.13 eV off, while three monolayer transistors' electron barriers (Xing et al. and Liu et al.) were 0.16 to 0.63 eV under the calculated ones. The change from one contact to another is much less sure: in those spectra it was 0.23 eV off, no better than predicting no change (0.20), and in devices, mostly of thicker flakes that were calculated as one sheet, it was 0.34 eV off against 0.42, a gain that rests on one laboratory's series, with only 5 of 14 large calculated changes measured at half their size or more. One more measured contact gave no result, as its relaxation didn't settle. A later comparison, with one spectrum each of MoSSe, WSSe, PtTe₂, phosphorene, arsenene and PbI₂ (such as that of Sakano et al.), was worse: their hole barriers were 0.38 eV off (0.73 for phosphorene), and a change of channel 0.41 eV, against 0.73 for predicting none. Beyond those, only the dichalcogenides of Mo and W, PtSe₂, InSe and GaSe were compared. The other properties, the metallic compounds and most of the other contacts weren't.", "properties": {"electron barrier": {"bar": "missed, with an error of 0.23 eV in a change of contact in spectra, against 0.20 for predicting no change, though it met the bar in devices and, over all the spectra, for a change of channel", "least_change_taken_as_resolved": "0.45 eV"}, "hole barrier": {"bar": "missed, with an error of 0.23 eV in a change of contact in spectra, against 0.20 for predicting no change, though it met the bar in devices and, over all the spectra, for a change of channel", "least_change_taken_as_resolved": "0.45 eV"}}, "failed": {"a barrier's change between two contacts, against spectra": "an error in a change of 0.23 eV, against a bar of 0.40 and 0.20 for predicting no change, though it beat that against devices"}}, "limits": "This is an ideal, clean and static contact to an undoped sheet, unlike a metal that is evaporated straight onto one. The free sheet's edges are moved rigidly, which leaves out the contact's screening of the gap and the mixing of their states. Barriers read from transistors can be far lower. Only pure Fe, Co and Ni have spin, and no charge density wave is looked for, though a contact's free top layer can relax into one. The sheet can shift one thin slab's work function by up to about 0.3 eV.", "notes": ["its edges are moved with the potential at its middle, so once carriers enter a band that lies on one side, the barriers can be off by about 0.3 eV"], "definitions": "The electron barrier is the sheet's conduction edge less the Fermi level, and the hole barrier the Fermi level less its valence edge. The spacing is between the two facing planes of atoms. The work of separation parts the two without letting either relax.", "free_sheet": {"structure": "α", "lattice_A": [4.028, 4.028], "ionisation_energy_eV": 5.498, "electron_affinity_eV": 3.96}, "values": {"electron_barrier_eV": 0.8, "hole_barrier_eV": 0.738, "work_function_of_slab_underside_eV": 4.732, "vacuum_level_change_on_adding_sheet_eV": 1.395, "rigid_work_of_separation_J_per_m2": 0.228, "spacing_between_outer_planes_A": 3.479}, "cells": [{"contact_thickness": "2 layers", "contact_strains": [0.0153, -0.0199], "area_A2": 196.7, "weight": 1, "values": {"electron_barrier_eV": 0.8, "hole_barrier_eV": 0.738, "work_function_of_slab_underside_eV": 4.732, "vacuum_level_change_on_adding_sheet_eV": 1.395, "rigid_work_of_separation_J_per_m2": 0.228, "spacing_between_outer_planes_A": 3.479}, "largest_force_eV_per_A": 0.029, "structure_from_learned_potential": {"cell_A": [[-2.014, 10.465, 0.0], [-18.125, -3.488, 0.0], [0.0, 0.0, 35.879]], "symbols": ["Se", "In", "Se", "In", "Se", "Se", "In", "Se", "In", "Se", "Se", "In", "Se", "In", "Se", "Se", "In", "Se", "In", "Se", "Se", "In", "Se", "In", "Se", "Se", "In", "Se", "In", "Se", "Se", "In", "Se", "In", "Se", "Se", "In", "Se", "In", "Se", "Se", "In", "Se", "In", "Se", "Se", "In", "Se", "In", "Se", "Se", "In", "Se", "In", "Se", "Se", "In", "Se", "In", "Se", "Se", "In", "Se", "In", "Se", "Se", "In", "Se", "In", "Se", "Te", "Te", "Te", "Te", "Te", "Te", "Te", "Te", "Te", "Te", "Te", "Te", "Te", "Te", "Te", "Te", "Te", "Te", "W", "W", "W", "W", "W", "W", "W", "W", "W", "W", "W", "W", "W", "W", "W", "W", "W", "W", "Te", "Te", "Te", "Te", "Te", "Te", "Te", "Te", "Te", "Te", "Te", "Te", "Te", "Te", "Te", "Te", "Te", "Te", "Te", "Te", "Te", "Te", "Te", "Te", "Te", "Te", "Te", "Te", "Te", "Te", "Te", "Te", "Te", "Te", "Te", "Te", "W", "W", "W", "W", "W", "W", "W", "W", "W", "W", "W", "W", "W", "W", "W", "W", "W", "W", "Te", "Te", "Te", "Te", "Te", "Te", "Te", "Te", "Te", "Te", "Te", "Te", "Te", "Te", "Te", "Te", "Te", "Te"], "positions_A": [[-30.666, 3.863, 22.071], [-30.648, 6.186, 23.316], [-30.64, 6.21, 25.82], [-28.629, 5.058, 27.507], [-30.634, 3.882, 28.813], [-32.682, 7.339, 22.12], [-32.673, 9.688, 23.321], [-32.666, 9.699, 25.829], [-30.642, 8.544, 27.497], [-32.638, 7.367, 28.823], [-26.648, 3.886, 22.074], [-26.646, 6.222, 23.298], [-26.616, 6.222, 25.805], [-24.597, 5.056, 27.514], [-26.617, 3.889, 28.803], [-28.656, 7.37, 22.046], [-28.663, 9.7, 23.28], [-28.636, 9.71, 25.788], [-26.614, 8.541, 27.487], [-28.625, 7.386, 28.801], [-30.684, 10.853, 22.037], [-30.669, 13.162, 23.304], [-30.647, 13.193, 25.809], [-28.63, 12.03, 27.492], [-30.634, 10.864, 28.806], [-22.606, 3.906, 22.065], [-22.638, 6.219, 23.332], [-22.591, 6.217, 25.838], [-20.574, 5.039, 27.554], [-22.6, 3.885, 28.838], [-24.629, 7.385, 22.058], [-24.634, 9.707, 23.311], [-24.597, 9.709, 25.817], [-22.587, 8.536, 27.536], [-24.614, 7.379, 28.817], [-26.636, 10.884, 22.075], [-26.638, 13.208, 23.31], [-26.612, 13.205, 25.816], [-24.599, 12.033, 27.517], [-26.622, 10.864, 28.797], [-18.566, 3.91, 22.163], [-18.583, 6.241, 23.377], [-18.557, 6.217, 25.881], [-16.542, 5.04, 27.567], [-18.561, 3.882, 28.87], [-20.606, 7.411, 22.161], [-20.617, 9.74, 23.373], [-20.572, 9.716, 25.879], [-18.555, 8.524, 27.574], [-20.584, 7.367, 28.855], [-22.613, 10.894, 22.102], [-22.632, 13.216, 23.348], [-22.585, 13.196, 25.855], [-20.571, 12.012, 27.587], [-22.607, 10.858, 28.85], [-14.578, 3.858, 22.118], [-14.565, 6.206, 23.318], [-14.544, 6.211, 25.828], [-12.513, 5.047, 27.507], [-14.51, 3.885, 28.844], [-16.583, 7.377, 22.085], [-16.583, 9.687, 23.349], [-16.562, 9.697, 25.856], [-14.531, 8.528, 27.519], [-16.527, 7.369, 28.859], [-18.592, 10.872, 22.116], [-18.585, 13.179, 23.389], [-18.566, 13.18, 25.892], [-16.545, 12.015, 27.559], [-18.549, 10.849, 28.879], [-13.493, 4.657, 18.635], [-7.417, 5.827, 18.596], [-1.496, 6.885, 18.682], [-12.789, 1.205, 18.553], [-6.841, 2.23, 18.698], [-0.748, 3.468, 18.655], [-12.232, -2.394, 18.69], [-6.139, -1.174, 18.672], [-0.001, 0.001, 18.544], [-10.853, 6.967, 18.068], [-4.772, 8.166, 17.981], [-16.917, 5.702, 18.087], [-10.143, 3.506, 17.963], [-4.167, 4.553, 18.105], [-16.216, 2.32, 18.057], [-9.549, -0.098, 18.094], [-3.448, 1.138, 18.057], [-15.513, -1.13, 17.982], [-13.266, 6.5, 16.663], [-7.219, 7.772, 16.645], [-19.319, 5.172, 16.672], [-12.585, 3.125, 16.604], [-6.579, 4.034, 16.71], [-18.633, 1.831, 16.668], [-11.952, -0.611, 16.687], [-5.872, 0.654, 16.677], [-17.955, -1.53, 16.618], [-15.076, 4.324, 16.435], [-9.017, 5.624, 16.435], [-3.013, 6.521, 16.476], [-14.392, 0.976, 16.41], [-8.372, 1.864, 16.485], [-2.328, 3.166, 16.452], [-13.755, -2.776, 16.481], [-7.702, -1.484, 16.454], [-1.621, -0.213, 16.41], [-11.422, 5.107, 15.038], [-5.461, 6.13, 15.146], [-17.496, 3.837, 15.06], [-10.815, 1.481, 15.129], [-4.751, 2.687, 15.09], [-16.801, 0.442, 15.034], [-10.118, -1.952, 15.073], [-4.041, -0.733, 15.045], [-16.194, -3.174, 15.131], [-14.832, 6.171, 14.455], [-8.755, 7.405, 14.432], [-2.813, 8.458, 14.527], [-14.128, 2.752, 14.402], [-8.186, 3.82, 14.557], [-2.075, 4.998, 14.458], [-13.562, -0.832, 14.539], [-7.435, 0.351, 14.461], [-1.383, 1.585, 14.422], [-11.898, 6.754, 11.181], [-5.857, 7.916, 11.181], [-17.94, 5.591, 11.181], [-11.227, 3.265, 11.181], [-5.186, 4.428, 11.181], [-17.269, 2.103, 11.181], [-10.556, -0.223, 11.181], [-4.514, 0.94, 11.181], [-16.598, -1.386, 11.181], [-14.55, 4.435, 10.565], [-8.508, 5.597, 10.565], [-2.466, 6.76, 10.565], [-13.878, 0.946, 10.565], [-7.837, 2.109, 10.565], [-1.795, 3.272, 10.565], [-13.207, -2.542, 10.565], [-7.165, -1.379, 10.565], [-1.124, -0.216, 10.565], [-12.157, 4.895, 9.198], [-6.115, 6.058, 9.198], [-18.198, 3.732, 9.198], [-11.486, 1.407, 9.198], [-5.444, 2.57, 9.198], [-17.527, 0.244, 9.198], [-10.814, -2.081, 9.198], [-4.772, -0.918, 9.198], [-16.856, -3.244, 9.198], [-10.346, 7.052, 8.977], [-4.304, 8.215, 8.977], [-16.388, 5.89, 8.977], [-9.675, 3.564, 8.977], [-3.633, 4.727, 8.977], [-15.716, 2.402, 8.977], [-9.004, 0.076, 8.977], [-2.962, 1.239, 8.977], [-15.045, -1.087, 8.977], [-13.996, 6.35, 7.601], [-7.954, 7.513, 7.601], [-1.912, 8.676, 7.601], [-13.324, 2.862, 7.601], [-7.282, 4.025, 7.601], [-1.241, 5.187, 7.601], [-12.653, -0.626, 7.601], [-6.611, 0.536, 7.601], [-0.569, 1.699, 7.601], [-10.6, 5.195, 7.0], [-4.558, 6.358, 7.0], [-16.641, 4.032, 7.0], [-9.928, 1.707, 7.0], [-3.887, 2.869, 7.0], [-15.97, 0.544, 7.0], [-9.257, -1.782, 7.0], [-3.215, -0.619, 7.0], [-15.299, -2.944, 7.0]]}, "structure_after_dft": {"cell_A": [[-2.014, 10.465, 0.0], [-18.125, -3.488, 0.0], [0.0, 0.0, 35.879]], "symbols": ["Se", "In", "Se", "In", "Se", "Se", "In", "Se", "In", "Se", "Se", "In", "Se", "In", "Se", "Se", "In", "Se", "In", "Se", "Se", "In", "Se", "In", "Se", "Se", "In", "Se", "In", "Se", "Se", "In", "Se", "In", "Se", "Se", "In", "Se", "In", "Se", "Se", "In", "Se", "In", "Se", "Se", "In", "Se", "In", "Se", "Se", "In", "Se", "In", "Se", "Se", "In", "Se", "In", "Se", "Se", "In", "Se", "In", "Se", "Se", "In", "Se", "In", "Se", "Te", "Te", "Te", "Te", "Te", "Te", "Te", "Te", "Te", "Te", "Te", "Te", "Te", "Te", "Te", "Te", "Te", "Te", "W", "W", "W", "W", "W", "W", "W", "W", "W", "W", "W", "W", "W", "W", "W", "W", "W", "W", "Te", "Te", "Te", "Te", "Te", "Te", "Te", "Te", "Te", "Te", "Te", "Te", "Te", "Te", "Te", "Te", "Te", "Te", "Te", "Te", "Te", "Te", "Te", "Te", "Te", "Te", "Te", "Te", "Te", "Te", "Te", "Te", "Te", "Te", "Te", "Te", "W", "W", "W", "W", "W", "W", "W", "W", "W", "W", "W", "W", "W", "W", "W", "W", "W", "W", "Te", "Te", "Te", "Te", "Te", "Te", "Te", "Te", "Te", "Te", "Te", "Te", "Te", "Te", "Te", "Te", "Te", "Te"], "positions_A": [[-30.622, 3.885, 21.997], [-30.59, 6.204, 23.258], [-30.631, 6.22, 25.763], [-28.626, 5.075, 27.428], [-30.626, 3.898, 28.753], [-32.634, 7.364, 22.082], [-32.626, 9.717, 23.272], [-32.656, 9.711, 25.778], [-30.635, 8.56, 27.434], [-32.633, 7.383, 28.765], [-26.604, 3.91, 22.002], [-26.6, 6.248, 23.225], [-26.607, 6.235, 25.734], [-24.594, 5.075, 27.435], [-26.613, 3.907, 28.731], [-28.616, 7.388, 21.965], [-28.616, 9.716, 23.21], [-28.627, 9.721, 25.72], [-26.61, 8.56, 27.405], [-28.616, 7.402, 28.736], [-30.642, 10.87, 21.969], [-30.622, 13.184, 23.234], [-30.64, 13.204, 25.741], [-28.626, 12.049, 27.409], [-30.624, 10.884, 28.744], [-22.564, 3.93, 21.993], [-22.599, 6.24, 23.27], [-22.58, 6.231, 25.778], [-20.571, 5.056, 27.484], [-22.599, 3.902, 28.772], [-24.583, 7.41, 21.981], [-24.586, 9.73, 23.244], [-24.584, 9.722, 25.751], [-22.586, 8.556, 27.465], [-24.614, 7.398, 28.751], [-26.591, 10.905, 22.001], [-26.593, 13.229, 23.24], [-26.601, 13.218, 25.747], [-24.596, 12.05, 27.441], [-26.62, 10.881, 28.726], [-18.524, 3.932, 22.093], [-18.529, 6.259, 23.321], [-18.546, 6.23, 25.826], [-16.54, 5.058, 27.497], [-18.559, 3.897, 28.807], [-20.558, 7.434, 22.117], [-20.569, 9.774, 23.313], [-20.56, 9.729, 25.82], [-18.548, 8.544, 27.509], [-20.582, 7.386, 28.792], [-22.57, 10.916, 22.03], [-22.59, 13.238, 23.281], [-22.573, 13.21, 25.791], [-20.567, 12.029, 27.51], [-22.605, 10.878, 28.785], [-14.532, 3.883, 22.06], [-14.518, 6.236, 23.258], [-14.534, 6.223, 25.77], [-12.508, 5.062, 27.441], [-14.509, 3.904, 28.786], [-16.541, 7.398, 22.016], [-16.544, 9.706, 23.291], [-16.552, 9.708, 25.801], [-14.526, 8.542, 27.455], [-16.522, 7.385, 28.804], [-18.545, 10.893, 22.04], [-18.541, 13.198, 23.323], [-18.555, 13.192, 25.829], [-16.543, 12.032, 27.493], [-18.547, 10.869, 28.822], [-13.496, 4.649, 18.538], [-7.466, 5.793, 18.566], [-1.441, 6.952, 18.533], [-12.852, 1.168, 18.53], [-6.798, 2.297, 18.562], [-0.741, 3.465, 18.543], [-12.182, -2.333, 18.55], [-6.126, -1.173, 18.566], [-0.069, -0.028, 18.519], [-10.867, 6.958, 17.96], [-4.819, 8.119, 17.94], [-16.908, 5.784, 17.94], [-10.196, 3.463, 17.941], [-4.149, 4.626, 17.955], [-16.234, 2.306, 17.942], [-9.534, -0.02, 17.952], [-3.469, 1.136, 17.948], [-15.566, -1.183, 17.939], [-13.273, 6.501, 16.584], [-7.235, 7.655, 16.602], [-19.312, 5.312, 16.564], [-12.6, 3.014, 16.568], [-6.562, 4.157, 16.602], [-18.644, 1.833, 16.578], [-11.938, -0.481, 16.584], [-5.886, 0.673, 16.594], [-17.969, -1.649, 16.57], [-15.079, 4.336, 16.353], [-9.041, 5.501, 16.373], [-3.004, 6.654, 16.349], [-14.413, 0.852, 16.345], [-8.368, 2.002, 16.368], [-2.327, 3.169, 16.36], [-13.743, -2.642, 16.356], [-7.7, -1.475, 16.374], [-1.653, -0.321, 16.344], [-11.443, 5.046, 15.015], [-5.419, 6.191, 15.026], [-17.488, 3.863, 15.005], [-10.775, 1.547, 15.012], [-4.74, 2.706, 15.025], [-16.821, 0.381, 15.004], [-10.105, -1.935, 15.02], [-4.071, -0.785, 15.02], [-16.147, -3.11, 15.004], [-14.84, 6.192, 14.387], [-8.801, 7.357, 14.406], [-2.765, 8.506, 14.376], [-14.171, 2.707, 14.378], [-8.13, 3.865, 14.405], [-2.093, 5.02, 14.386], [-13.498, -0.788, 14.384], [-7.457, 0.374, 14.4], [-1.423, 1.54, 14.382], [-11.898, 6.754, 11.372], [-5.857, 7.916, 11.372], [-17.94, 5.591, 11.372], [-11.227, 3.265, 11.372], [-5.186, 4.428, 11.372], [-17.269, 2.103, 11.372], [-10.556, -0.223, 11.372], [-4.514, 0.94, 11.372], [-16.598, -1.386, 11.372], [-14.55, 4.435, 10.746], [-8.508, 5.597, 10.746], [-2.466, 6.76, 10.746], [-13.878, 0.946, 10.746], [-7.837, 2.109, 10.746], [-1.795, 3.272, 10.746], [-13.207, -2.542, 10.746], [-7.165, -1.379, 10.746], [-1.124, -0.216, 10.746], [-12.157, 4.895, 9.405], [-6.115, 6.058, 9.405], [-18.198, 3.732, 9.405], [-11.486, 1.407, 9.405], [-5.444, 2.57, 9.405], [-17.527, 0.244, 9.405], [-10.814, -2.081, 9.405], [-4.772, -0.918, 9.405], [-16.856, -3.244, 9.405], [-10.346, 7.052, 9.176], [-4.304, 8.215, 9.176], [-16.388, 5.89, 9.176], [-9.675, 3.564, 9.176], [-3.633, 4.727, 9.176], [-15.716, 2.402, 9.176], [-9.004, 0.076, 9.176], [-2.962, 1.239, 9.176], [-15.045, -1.087, 9.176], [-13.996, 6.35, 7.819], [-7.954, 7.513, 7.819], [-1.912, 8.676, 7.819], [-13.324, 2.862, 7.819], [-7.282, 4.025, 7.819], [-1.241, 5.187, 7.819], [-12.653, -0.626, 7.819], [-6.611, 0.536, 7.819], [-0.569, 1.699, 7.819], [-10.6, 5.195, 7.213], [-4.558, 6.358, 7.213], [-16.641, 4.032, 7.213], [-9.928, 1.707, 7.213], [-3.887, 2.869, 7.213], [-15.97, 0.544, 7.213], [-9.257, -1.782, 7.213], [-3.215, -0.619, 7.213], [-15.299, -2.944, 7.213]]}}], "notes_on_the_results": {"notes": ["the sheet is polar, so its ionisation energy and affinity are those of the side that faces the contact; on the free sheet's far side the vacuum level differs from that side's by +1.36 eV, in r²SCAN"]}, "run_times": ["starting structure from the learned potential PET-MAD (178 atoms): 55 s on 16 vCPUs (Intel Xeon).", "r²SCAN+rVV10 relaxation in our DFT code (178 atoms): 5,450 s on 60 vCPUs (AMD EPYC).", "r²SCAN+rVV10 single point in our DFT code (178 atoms): 426 s on 60 vCPUs (Intel Xeon).", "r²SCAN+rVV10 single points on the whole and its two parts in our DFT code (178 atoms): 489 s on 60 vCPUs (AMD EPYC)."]}